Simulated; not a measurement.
{"formula": "MgInRhO4", "space_group": "P4_122", "property": "relaxed structure and formation energy", "method": {"name": "r²SCAN", "program": "dft", "known_error": "On oxides and halides in our tests, it missed measured formation enthalpies by 0.07 eV per atom and volumes by 1% on average. Its competing phases and elements may have used any of our builds. Put on one zero, their energies agreed within 0.13 meV per atom in nine of ten, but about one magnetic run in fifty ended in another state."}, "notes": ["A learned potential took the relaxation's first steps, and DFT finished it. No distortion of lower symmetry was looked for, except any that an order of spins or orbitals brings, so the crystal may be unstable against one.", "The hull is built from a list of measured and predicted phases of these elements, in the same method. Most of those were relaxed by a learned potential and then loosely by DFT, which in a few left the potential's cell as it was.", "In our tests the cohesive energies of 22 transition metals missed by 0.4 eV per atom on average, and a compound carries its elements' errors in proportion.", "A label such as O1 counts that element's sites, in the structure's order.", "Our list of phases has no other structure of this formula, so none was compared.", "The gap of an oxide of Zn, Cd, In or tetravalent Sn in r²SCAN is often half the real one."], "structure": {"cell": {"a": 6.128, "c": 8.687}, "sites": [["Mg", "4a", 0, 0.2445, 0], ["In", "4c", 0.2524, 0.2524, 0.375], ["Rh", "4b", 0.5, 0.2461, 0], ["O", "8d", 0.0214, 0.253, 0.7613], ["O", "8d", 0.2516, 0.4725, 0.9852]], "relaxed_in": "r²SCAN", "before_relaxation": {"source": "a calculated one from the Open Quantum Materials Database", "space_group": "P4_122", "cell": {"a": 6.137, "c": 8.673}, "sites": [["Mg", "4a", 0, 0.2423, 0], ["In", "4c", 0.2536, 0.2536, 0.375], ["Rh", "4b", 0.5, 0.2442, 0], ["O", "8d", 0.0203, 0.2511, 0.7622], ["O", "8d", 0.2498, 0.4689, 0.9862]]}}, "values": {"formation_energy_eV_per_atom": -1.825, "energy_above_hull_meV_per_atom": 9, "cohesive_energy_eV_per_atom": 4.81, "band_gap_eV": 1.3, "gap_is_direct": false, "least_direct_gap_eV": 1.41, "density_g_per_cm3": 6.23, "volume_Å3_per_atom": 11.65, "magnetic_order": "none", "dimensions_of_bonding": 3, "is_polar": false, "nearest_neighbours_Å": {"In–O": 2.05, "Rh–O": 2.05, "Mg–O": 2.07}, "neighbours": {"Mg": "6 O (2 at 2.07 and 4 at 2.08 Å) [MgO₆ octahedron, angles 83 to 97°]", "In": "4 O (2 at 2.05 and 2 at 2.08 Å) [InO₄ tetrahedron]", "Rh": "6 O (4 at 2.05 and 2 at 2.06 Å) [RhO₆ octahedron, angles 82 to 97°]", "O1": "1 Rh at 2.05 Å, 1 In at 2.05 Å and 2 Mg at 2.07 and 2.08 Å", "O2": "2 Rh at 2.05 and 2.06 Å, 1 In at 2.08 Å and 1 Mg at 2.08 Å"}, "shortest_distances_of_other_pairs_Å": {"Mg–Mg": 3.03, "Mg–Rh": 3.06, "Rh–Rh": 3.09, "In–Rh": 3.58, "Mg–In": 3.58, "In–In": 3.73}, "lowest_mixture_of_other_formulas": [{"formula": "MgRh2O4", "space_group": "Fd-3m", "share_of_atoms": 0.5, "formation_energy_eV_per_atom": -1.496, "structure_is_from": "the Materials Project"}, {"formula": "In2O3", "space_group": "Ia-3", "share_of_atoms": 0.357, "formation_energy_eV_per_atom": -1.851, "structure_is_from": "the Materials Project"}, {"formula": "MgO", "space_group": "Fm-3m", "share_of_atoms": 0.143, "formation_energy_eV_per_atom": -2.973, "structure_is_from": "the Materials Project"}], "energy_above_that_mixture_meV_per_atom": 9}, "notes_on_the_results": {"notes": ["Through its 6 O, Mg shares edges with 2 Mg and 4 Rh, and corners with 6 In. Through its 4 O, In shares corners with 6 Mg and 6 Rh. Through its 6 O, Rh shares edges with 4 Mg and 2 Rh, and corners with 6 In.", "The formation energy is relative to hcp Mg, tetragonal In, fcc Rh and O₂ molecules.", "No moments survive from a start with parallel spins.", "The band gap is indirect, from M to Γ. The least direct gap lies at M."]}, "run_times": {"relaxation_and_ground_state": ["The learned potential PET-MAD, first guess at the structure, which DFT may not use (28 atoms): 13 s on 4 vCPUs (AMD EPYC).", "r²SCAN single point, 2 runs (28 atoms): 30 s (36 k-points, spin-polarised) and 30 s (108 k-points) on 4 vCPUs (AMD EPYC).", "r²SCAN relaxation (28 atoms, 36 k-points, 5 steps): 11 s on 16 vCPUs (AMD EPYC).", "r²SCAN single point with band energies (28 atoms, 36 k-points, bands at 42 k-points): 16 s on 16 vCPUs (AMD EPYC).", "r²SCAN single point with band energies (28 atoms, 36 k-points, bands at 13 k-points): 22 s on 4 vCPUs (AMD EPYC).", "Together these used 14 vCPU-minutes."]}}